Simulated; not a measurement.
{"formula": "MgMn4S8", "space_group": "R-3m", "property": "relaxed structure and formation energy", "method": {"name": "r²SCAN", "program": "dft", "known_error": "On magnetic metals in our tests, it missed measured formation enthalpies by 0.08 eV per atom and volumes by 2% on average. Its competing phases and elements may have used any of our builds. Put on one zero, their energies agreed within 0.13 meV per atom in nine of ten, but about one magnetic run in fifty ended in another state."}, "notes": ["A learned potential took the relaxation's first steps, and DFT finished it. No distortion of lower symmetry was looked for, except any that an order of spins or orbitals brings, so the crystal may be unstable against one.", "The hull is built from a list of measured and predicted phases of these elements, in the same method. Most of those were relaxed by a learned potential and then loosely by DFT, which in a few left the potential's cell as it was.", "In our tests the cohesive energies of 22 transition metals missed by 0.4 eV per atom on average, and a compound carries its elements' errors in proportion.", "The states at the Fermi level are averaged over about 0.1 eV.", "A label such as Mn1 counts that element's sites, in the structure's order.", "The formation energy is relative to hcp Mg, antiferromagnetic δ-Mn (lower in r²SCAN than its usual form) and orthorhombic S₈.", "The relaxed crystal is itself among the listed phases, one from the Materials Project.", "Without a U, r²SCAN can turn an insulating sulfide or selenide with moments into a metal, as r²SCAN did GaV₄S₈ in our tests, though most such metals had no gap in HSE06 either.", "r²SCAN can give a metal moments that are too large, or that the real one lacks, and can choose the wrong order."], "caution": "Some of these results are doubtful; see the notes after them.", "structure": {"cell": {"a": 6.914, "c": 18.145}, "sites": [["Mg", "3a", 0, 0, 0], ["Mn", "3b", 0, 0, 0.5], ["Mn", "9d", 0.5, 0, 0.5], ["S", "6c", 0, 0, 0.2376], ["S", "18h", 0.1597, 0.8403, 0.0933]], "relaxed_in": "r²SCAN", "before_relaxation": {"source": "a calculated one from the Materials Project", "space_group": "R-3m", "cell": {"a": 6.912, "c": 18.169}, "sites": [["Mg", "3a", 0, 0, 0], ["Mn", "3b", 0, 0, 0.5], ["Mn", "9d", 0.5, 0, 0.5], ["S", "6c", 0, 0, 0.2373], ["S", "18h", 0.1593, 0.8407, 0.0934]]}}, "values": {"formation_energy_eV_per_atom": -0.94, "energy_above_hull_meV_per_atom": 32, "cohesive_energy_eV_per_atom": 3.88, "band_gap_eV": 0.0, "states_at_fermi_level_per_eV_per_atom": 0.23, "unenhanced_sommerfeld_coefficient_mJ_per_K2_per_mol_of_atoms": 0.53, "density_g_per_cm3": 3.32, "volume_Å3_per_atom": 19.26, "magnetic_order": "ferrimagnetic", "kind_of_order_is_decided_in_this_method": false, "net_moment_μB_per_formula_unit": 4.33, "dimensions_of_bonding": 3, "is_polar": false, "nearest_neighbours_Å": {"Mn–S": 2.37, "Mg–S": 2.55}, "neighbours": {"Mg": "6 S at 2.55 Å [MgS₆ octahedron, angles 81 to 99°]", "Mn1": "6 S at 2.47 Å [MnS₆ octahedron, angles 86 to 94°]", "Mn2": "6 S at 2.37 Å [MnS₆ octahedron, angles 86 to 94°]", "S1": "3 Mn at 2.37 Å", "S2": "3 Mn (2 at 2.37 and 1 at 2.47 Å) and 1 Mg at 2.55 Å"}, "shortest_distances_of_other_pairs_Å": {"Mn–Mn": 3.46, "Mg–Mn": 3.62}, "lowest_mixture_of_other_formulas": [{"formula": "MnS2", "space_group": "P-3m1", "share_of_atoms": 0.692, "formation_energy_eV_per_atom": -0.782, "structure_is_by_analogy": true}, {"formula": "MgS", "space_group": "Fm-3m", "share_of_atoms": 0.154, "formation_energy_eV_per_atom": -1.677, "structure_is_from": "the Materials Project"}, {"formula": "MnS", "space_group": "F-43m", "share_of_atoms": 0.154, "formation_energy_eV_per_atom": -1.12, "structure_is_from": "the Materials Project"}], "energy_above_that_mixture_meV_per_atom": 32}, "notes_on_the_results": {"notes": ["Through its 6 S, Mg shares edges with 6 Mn, and corners with 6 Mn. Through its 6 S, Mn1 shares edges with 6 Mn, and corners with 6 Mg. Through its 6 S, Mn2 shares edges with 2 Mg and 6 Mn.", "The MnS in the mixture lies 45 meV per atom below its usual form, which is in space group Fm-3m (COD 9008675).", "Another structure of this formula, one from the Materials Project in space group R-3m too, lies 4 meV per atom above the crystal, which counts as a tie, and has nearly the same volume.", "The magnetic order is undecided, since the lowest states are too close to rank with confidence.", "The Mn ions lie on a symmetry axis and, by a rough count from the net moment, may have their d level partly filled, and no run started from a Jahn–Teller distortion that alternates from ion to ion. So r²SCAN could have missed a gap that needs such a distortion, or an order of the orbitals or charges."]}, "run_times": {"relaxation_and_ground_state": ["r²SCAN single point (13 atoms, 50 k-points, spin-polarised): 16 s on 4 vCPUs (AMD EPYC).", "r²SCAN single point, 13 runs (spin-polarised): from 6 s to 24 s (both of those: 26 atoms, 108 k-points, light settings) on 16 vCPUs (AMD EPYC), summing to 2.9 min.", "r²SCAN relaxation, 4 runs (spin-polarised): from 10 s (13 atoms, 162 k-points, 4 steps) to 18 s (13 atoms, 196 k-points, 6 steps) on 16 vCPUs (AMD EPYC), summing to 52 s.", "r²SCAN single point with band energies, 3 runs (13 atoms, 392 k-points, spin-polarised): from 13 s (bands at 21 k-points) to 19 s (bands at 111 k-points) on 16 vCPUs (AMD EPYC), summing to 48 s.", "Together these used 74 vCPU-minutes."]}}